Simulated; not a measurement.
{"formula": "C26H20O4", "space_group": "P-1", "property": "orbital make-up of the electronic states", "method": {"name": "r²SCAN+rVV10, with Löwdin's projections of the states", "program": "our DFT code", "known_error": "In our tests on 61 crystals, our DFT code and VASP agreed within 0.05 eV on a centre and 1 point on a share nine times in ten, but another choice of orbitals often changes a share by 10 to 60% of itself, and typically moves a centre by 0.1 eV, or by 0.3 for an early metal's d and 0.7 for a metal's p."}, "notes": ["Our DFT code projects the states on free atoms' orbitals, made orthogonal by Löwdin's method, and our own script averages over energy, so counts and shares are approximate.", "A shell's centre is the mean energy of the middle 80% of its filled states, over all its element's atoms, and its marks are the means around their 10% and 90% points. Its count includes its share of the bonds, so a formally empty shell has one too.", "Energies are from the valence-band top, and states are counted down to −12 eV. A shell may have gaps between its marks, so its centre is a mean and needn't be a level. Weight in a distant band can pull a mark far out, and the centre too.", "The shares of the highest filled and the lowest empty state are means over any states that are degenerate with them. Those within 0.3 eV can differ, since a flatter band nearby can outweigh that state.", "The rest of the states lies in shells that aren't named, such as most elements' outer s, or in no orbital, as between the atoms.", "The remaining notes are on the crystal's structure and ground state.", "In a crystal of molecules, the gap in r²SCAN+rVV10 was typically 35 to 45% narrower than by G₀W₀ in our tests."], "caution": "Some of these results are doubtful; see the notes after them.", "values": {"filled_shells": {"C 2p": {"electrons_per_atom": 2.8, "centre_eV": -4.56, "lower_mark_eV": -9.5, "upper_mark_eV": -0.6}, "H 1s": {"electrons_per_atom": 0.7, "centre_eV": -5.6, "lower_mark_eV": -9.7, "upper_mark_eV": -3.0}, "O 2p": {"electrons_per_atom": 4.3, "centre_eV": -5.25, "lower_mark_eV": -10.1, "upper_mark_eV": -1.3}}, "shares_within_0.3_eV_of_the_valence_band_top_percent": {"C 2p": 81, "O 2p": 17, "the rest": 1}, "shares_within_0.3_eV_of_the_conduction_band_bottom_percent": {"C 2p": 90, "H 1s": 1, "O 2p": 1, "the rest": 8}, "shares_of_the_highest_filled_state_percent": {"C 2p": 84, "O 2p": 15, "the rest": 1}, "shares_of_the_lowest_empty_state_percent": {"C 2p": 90, "H 1s": 1, "the rest": 9}}, "structure": {"cell": {"a": 6.024, "b": 8.175, "c": 9.657, "alpha": 85.99, "beta": 88.34, "gamma": 80.67}, "sites": [["C", "2i", 0.0473, 0.2275, 0.029], ["C", "2i", 0.0643, 0.695, 0.2078], ["C", "2i", 0.0625, 0.4334, 0.5311], ["C", "2i", 0.1044, 0.7692, 0.0772], ["C", "2i", 0.1304, 0.3744, 0.7703], ["C", "2i", 0.2386, 0.3014, 1.0058], ["C", "2i", 0.2616, 0.21, 0.414], ["C", "2i", 0.2629, 0.0494, 0.3753], ["C", "2i", 0.2811, 0.3756, 0.8762], ["C", "2i", 0.3707, 0.9459, 0.7319], ["C", "2i", 0.3749, 0.7857, 0.6915], ["C", "2i", 0.441, 0.2939, 0.3817], ["C", "2i", 0.4479, 0.9724, 0.3025], ["H", "2i", 0.0189, 0.1666, 0.1295], ["H", "2i", 0.121, -0.0134, 0.4029], ["H", "2i", 0.1802, 0.6935, 0.2919], ["H", "2i", 0.2537, 0.8267, 0.0592], ["H", "2i", 0.2276, 1.0081, 0.7889], ["H", "2i", 0.2347, 0.7204, 0.7155], ["H", "2i", 0.3559, 0.3001, 0.0891], ["H", "2i", 0.4296, 0.4334, 0.8556], ["H", "2i", 0.4394, 0.4189, 0.4128], ["H", "2i", 0.4523, 0.8466, 0.2728], ["O", "2i", 0.0696, 0.2793, 0.4856], ["O", "2i", 0.1882, 0.4476, 0.643]], "relaxed_in": "r²SCAN+rVV10", "starting_structure": "a measured one from the Crystallography Open Database"}, "ground_state": {"method": "r²SCAN+rVV10", "program": "our DFT code", "energy_above_hull_meV_per_atom": 245, "magnetic_order": "none"}, "notes_on_the_results": {"notes": ["What a shell has below the lowest energy that is counted, as in the 2s bands of N, O and F, is left out, so its count can be short. That limit may run through a band here, so the marks and centres of O 2p may depend on it."]}, "run_times": {"this_property": ["Our DFT code, r²SCAN+rVV10 single point with density of states (50 atoms, 45 k-points, 420-point k-mesh for the density of states): 1.9 min on 16 vCPUs (AMD EPYC)."]}}